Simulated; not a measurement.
{"formula": "Sr2Ni3CuSi2", "space_group": "P3m1", "property": "electric field gradients and quadrupole couplings", "method": {"name": "r²SCAN", "program": "our DFT code", "known_error": "In our tests on 74 crystals, 83 quadrupole couplings of various elements lay typically 10% from the measured ones, and within 25% four times in five, though small ones can be far off."}, "notes": ["The gradients are for atoms at rest. Vzz is the tensor's principal value of largest size. A coupling is the size of eQVzz/h, for the isotope's tabulated quadrupole moment Q (Stone, IAEA, INDC(NDS)-0833, 2021). A site's number counts its element's sites in the structure's order."], "caution": "Some of these results are doubtful; see the notes after them.", "values": {"sites": {"Sr1": {"Vzz_1e21_V_per_m2": -10.4, "asymmetry": 0.0, "isotope": "87Sr", "quadrupole_coupling_size_MHz": 76.6, "highest_NQR_line_MHz": 12.8}, "Sr2": {"Vzz_1e21_V_per_m2": -8.96, "asymmetry": 0.0, "isotope": "87Sr", "quadrupole_coupling_size_MHz": 66.1, "highest_NQR_line_MHz": 11.0}, "Ni1": {"Vzz_1e21_V_per_m2": 4.62, "asymmetry": 0.0, "isotope": "61Ni", "quadrupole_coupling_size_MHz": 18.1, "highest_NQR_line_MHz": 9.06}, "Ni2": {"Vzz_1e21_V_per_m2": 4.21, "asymmetry": 0.0, "isotope": "61Ni", "quadrupole_coupling_size_MHz": 16.5, "highest_NQR_line_MHz": 8.24}, "Ni3": {"Vzz_1e21_V_per_m2": 4.61, "asymmetry": 0.0, "isotope": "61Ni", "quadrupole_coupling_size_MHz": 18.1, "highest_NQR_line_MHz": 9.03}, "Cu": {"Vzz_1e21_V_per_m2": 7.46, "asymmetry": 0.0, "Vzz_axis": "along c", "isotope": "63Cu", "quadrupole_coupling_size_MHz": 39.7, "highest_NQR_line_MHz": 19.8}, "Si1": {"Vzz_1e21_V_per_m2": 5.33, "asymmetry": 0.0}, "Si2": {"Vzz_1e21_V_per_m2": 4.62, "asymmetry": 0.0}}}, "structure": {"cell": {"a": 4.034, "c": 10.536}, "sites": [["Sr", "1a", 0, 0, 0], ["Sr", "1b", "1/3", "2/3", 0.4933], ["Ni", "1a", 0, 0, 0.2774], ["Ni", "1a", 0, 0, 0.716], ["Ni", "1b", "1/3", "2/3", 0.211], ["Cu", "1b", "1/3", "2/3", 0.782], ["Si", "1c", "2/3", "1/3", 0.2446], ["Si", "1c", "2/3", "1/3", 0.7347]], "relaxed_in": "r²SCAN", "starting_structure": "a calculated one from the Open Quantum Materials Database"}, "ground_state": {"method": "r²SCAN", "program": "our DFT code", "energy_above_hull_meV_per_atom": 8, "magnetic_order": "none"}, "notes_on_the_results": {"notes": ["By Löwdin's projections, Cu's d orbitals hold 9.71 electrons, and dxy + dx²−y² − (dxz + dyz)/2 − dz² is −0.06, with z along the axis of Vzz. These counts move charge from anions to cations, so they compare only between sites with like neighbours, and to about 0.03 electron. A positive imbalance makes Vzz more positive, but uneven p orbitals, which aren't counted, often outweigh it.", "The gradient at Ni1, Ni2 and Ni3 is less sure than the known error says. In our repeats of gradients over 0.3 × 10²¹ V/m² that passed our other checks, our DFT code's and VASP's sizes differed by over a quarter at 17 of 48 sites of Ni and 12 of 44 of Ir, against 4% of all others.", "At Sr1, Sr2, Ni1, Ni2, Ni3, Si1 and Si2, a coarser mesh of k-points may change the gradient by up to a quarter, or by 0.04 × 10²¹ V/m² where it is small."]}, "run_times": {"this_property": ["Our DFT code, r²SCAN single point with electric field gradients, 2 runs (8 atoms): 19 s (1,458 k-points) and 30 s (3,087 k-points) on 16 vCPUs (AMD EPYC).", "Our DFT code, r²SCAN single point (8 atoms, 576 k-points): 37 s on 4 vCPUs (AMD EPYC).", "Together these used 16 vCPU-minutes."]}}